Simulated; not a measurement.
{"formula": "TlFeO3", "space_group": "Pnma", "property": "electronic permittivity and Born charges", "method": {"name": "HSE06 perturbation theory, with the ions held, on the structure from r²SCAN+U (U = 2.5 eV on Fe), in its magnetic order", "program": "dft", "known_error": "In our tests of HSE06 on 15 magnetic insulators, beside four in which it gave no value or didn't finish, the electronic permittivity was typically 6% from the measured one, and no crystal's mean error was much over 10%, except in two compounds of Eu, whose values were 20 and 51% too high."}, "notes": ["The indices and the reflectance, at normal incidence, hold well below the gap and above the vibrations, and the polarisability is by Clausius and Mossotti's relation. A single permittivity is a mean over directions, and the single index and the reflectance follow from the mean electronic permittivity. The principal indices are listed lowest first, and the birefringence is their spread.", "Tensors have x along a and y in the plane of a and b, and a Born tensor is that of the atom at its site's listed position, with a row for each direction of the field. An element's sites are numbered in the structure's order.", "The structure's stability wasn't tested in HSE06.", "The values leave out spin–orbit coupling.", "The remaining notes are on the crystal's structure and ground state.", "In our tests on oxides, the gap in r²SCAN with a U missed measured ones by 0.5 eV on average, and was about as often too wide as too narrow.", "r²SCAN+U can choose the wrong magnetic order, or give one to a crystal that really has none."], "caution": "Some of these results are doubtful; see the notes after them.", "structure": {"cell": {"a": 5.479, "b": 7.826, "c": 5.338}, "sites": [["Tl", "4c", 0.0504, 0.25, 0.4832], ["Fe", "4a", 0, 0, 0], ["O", "4c", 0.4467, 0.25, 0.6125], ["O", "8d", 0.1986, 0.5608, 0.6955]], "relaxed_in": "r²SCAN+U (U = 2.5 eV on Fe)", "starting_structure": "a measured one from the Crystallography Open Database"}, "values": {"electronic_permittivity": 6.56, "refractive_index": 2.56, "principal_refractive_indices": [2.503, 2.588, 2.592], "birefringence": 0.088, "reflectance_below_the_gap": 0.192, "electronic_polarisability_Å3_per_formula_unit": 8.87, "electronic_permittivity_tensor": [[6.72, 0, 0], [0, 6.27, 0], [0, 0, 6.7]], "born_charges_e": [{"site": "Tl", "mean": 3.94, "tensor": [[4.02, 0, -0.21], [0, 3.82, 0], [0.26, 0, 4.0]]}, {"site": "Fe", "mean": 4.18, "tensor": [[4.26, -0.45, 0.37], [-0.08, 4.09, 0.64], [0.15, 0.04, 4.19]]}, {"site": "O1", "mean": -2.67, "tensor": [[-2.31, 0, -0.35], [0, -3.19, 0], [-0.27, 0, -2.49]]}, {"site": "O2", "mean": -2.73, "tensor": [[-2.99, 0.04, 0.64], [0.24, -2.36, 0], [0.51, -0.04, -2.84]]}]}, "ground_state": {"method": "r²SCAN+U", "program": "dft", "energy_above_hull_meV_per_atom": 30, "magnetic_order": "antiferromagnetic"}, "notes_on_the_results": {"notes": ["Where the gap without exact exchange is narrow or closed, as it is here, HSE06's electronic permittivity can be far off."]}, "run_times": {"this_property": ["HSE06 single point (20 atoms, 36 k-points, spin-polarised): 64 s on 16 vCPUs (Intel Xeon).", "HSE06 DFPT permittivity and Born charges with their ground state (20 atoms, 36 k-points, further k-points of its own for the field's response, spin-polarised): 35 min on 32 vCPUs (Intel Xeon).", "Together these used 19 vCPU-hours."]}}